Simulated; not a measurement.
{"material": "VNi₂ on ZnTe(001)", "family": "metallic compounds on III–V and II–VI semiconductors", "design": {"semiconductor": "ZnTe", "face": "(001)", "contact": "VNi2"}, "name": "VNi₂ on ZnTe(001)", "semiconductor": "ZnTe", "semiconductor_face": "(001)", "contact": "VNi2", "contact_structure": "relaxed from COD 1523674", "contact_space_group": "Immm", "spin": "none, so any magnetic order is left out", "terminating_element": null, "segregated_element": null, "method": "Periodic cells of alternating semiconductor and contact, each with two interfaces and its own orientation of the contact, which takes the strain. The learned potential PET-MAD chose each cell's endings and arrangement. Our DFT code then relaxed all but the semiconductor's middle in r²SCAN (PAW, 480 eV). A barrier joins r²SCAN's Fermi level to the bulk's HSE06 band edges through the electrostatic potential in that middle, with spin–orbit coupling in the valence edge. It and the interface energy are means of the cell's two interfaces. The interface energy is against the bulk semiconductor and the strained contact, whose strain energy is the learned potential's, at the chemical potentials given, which are in the middle of any range that is left free, and against the pure element for any added atoms. That with no reservoir has each cell at the potentials that favour it least, of those that the two crystals allow. A relaxation has settled once its forces are under 0.12 eV/Å and the next step promises under 0.03 eV, or once they are under 0.35 eV/Å and two steps have gained under 0.03 eV.", "check_against_measurements": {"summary": "This method failed its comparison with measurements on such contacts. Against 47 published barriers of cleanly laid contacts on III–V crystals, nearly all pure metals and two on an antimony-covered face, it was 0.30 eV off (root mean square), and 0.19 eV too low on average. The difference between two contacts on one crystal was 0.22 eV off, which is worse than the 0.17 eV of predicting none, though the difference between two semiconductors under one metal did beat that. These compounds, the ordered alloys and interface energies are unchecked. So these values are this method's, and aren't known to be a real contact's.", "properties": {}}, "notes": ["every interface is clean and at 0 K; the search lets the outer 3 to 4 Å of each crystal mix, which for a reactive metal can take up most or all of the contact, as that may be only 11 Å thick", "the search is short and can miss the lowest arrangement, and the barriers have no image lowering or band bending", "the k-mesh is shifted to leave out the zone's centre, so states at a band's very edge aren't sampled; a negative barrier means that the Fermi level lies in the band, and its size is rough", "VASP supplied the band edges' small steps from the k-mesh to the true extrema, and the spin–orbit shift", "the comparison with measurements above has no II–VI crystal; in a separate one, electron barriers on ZnS, ZnTe and CdTe were nearly 0.4 eV too low"], "caution": "Some of these results are doubtful; see the notes after them.", "electron_barrier_eV": 1.53, "hole_barrier_eV": 0.43, "hse06_band_gap_eV": 1.96, "interface_energy_J_per_m2": 1.33, "interface_energy_with_no_reservoir_J_per_m2": 1.65, "values_are": "means over the cells", "cells_without_a_result": 0, "barrier_standard_error_eV": 0.1, "barrier_standard_error_is": "from the 0.14 eV by which such a contact's cells usually scatter", "chemical_potentials_against_the_elements_eV": {"Zn": -0.57, "Te": -0.57, "V": -0.34, "Ni": -0.17}, "cells": [{"contact_face": "(011)", "contact_strains_percent": [0.7, -2.7], "area_angstrom2": 112.2, "formula": "Ni88Te55V44Zn47", "electron_barrier_eV": 1.62, "hole_barrier_eV": 0.34, "interface_energy_J_per_m2": 1.41, "rough_electron_barriers_at_the_semiconductors_upper_and_lower_faces_from_the_field_in_its_middle_eV": [1.52, 1.72], "k_mesh": [4, 2, 1], "largest_force_eV_per_angstrom": 0.065, "relaxation_settled": true, "thickest_mixed_layer_angstrom": 0.0, "contact_atoms": 132, "contact_atoms_over_3.6_angstrom_from_the_semiconductors": 88, "structure_from_the_learned_potential": {"lattice_angstrom": [[4.324, 8.647, 0.0], [-8.647, 8.647, 0.0], [-0.065, 2.573, 39.539]], "species": ["Ni", "Ni", "Ni", "Ni", "Ni", "Ni", "Ni", "Ni", "Ni", "Ni", "Ni", "Ni", "Ni", "Ni", "Ni", "Ni", "Ni", "Ni", "Ni", "Ni", "Ni", "Ni", "V", "V", "V", "V", "V", "V", "V", "V", "V", "V", "V", "Ni", "Ni", "Ni", "Ni", "Ni", "Ni", "Ni", "Ni", "Ni", "Ni", "Ni", "Zn", "Te", "Te", "Te", "Te", "Te", "Te", "Te", "Zn", "Zn", "Zn", "Te", "Zn", "Te", "Te", "Te", "Te", "Te", "Zn", "Zn", "Zn", "Zn", "Zn", "Zn", "Te", "Te", "Te", "Te", "Te", "Te", "Zn", "Zn", "Zn", "Zn", "Zn", "Zn", "Te", "Te", "Te", "Te", "Te", "Te", "Zn", "Zn", "Zn", "Zn", "Zn", "Zn", "Te", "Te", "Te", "Te", "Te", "Te", "Zn", "Zn", "Zn", "Zn", "Zn", "Zn", "Te", "Te", "Te", "Te", "Te", "Te", "Zn", "Zn", "Zn", "Zn", "Zn", "Zn", "Te", "Te", "Te", "Te", "Te", "Te", "Zn", "Zn", "Zn", "Zn", "Zn", "Zn", "Te", "Te", "Te", "Te", "Te", "Te", "Zn", "Zn", "Zn", "Zn", "Te", "Zn", "Te", "Te", "Te", "Zn", "Te", "Te", "Ni", "Ni", "Ni", "Ni", "Ni", "Ni", "Ni", "Ni", "Ni", "Ni", "Ni", "V", "V", "V", "V", "V", "V", "V", "V", "V", "V", "V", "Ni", "Ni", "Ni", "Ni", "Ni", "Ni", "Ni", "Ni", "Ni", "Ni", "Ni", "Ni", "Ni", "Ni", "Ni", "Ni", "Ni", "Ni", "Ni", "Ni", "Ni", "Ni", "V", "V", "V", "V", "V", "V", "V", "V", "V", "V", "V", "Ni", "Ni", "Ni", "Ni", "Ni", "Ni", "Ni", "Ni", "Ni", "Ni", "Ni", "Ni", "Ni", "Ni", "Ni", "Ni", "Ni", "Ni", "Ni", "Ni", "Ni", "Ni", "V", "V", "V", "V", "V", "V", "V", "V", "V", "V", "V"], "cartesian_positions_angstrom": [[-6.052, 8.46, -18.015], [-4.489, 4.508, -18.011], [-3.722, 15.506, -18.004], [-0.98, 2.158, -17.988], [-2.151, 11.568, -17.988], [1.0, 3.748, -17.985], [1.395, 9.23, -17.962], [-0.584, 7.662, -17.948], [-2.552, 6.09, -17.952], [-5.679, 13.959, -17.962], [-4.099, 10.033, -17.945], [-5.888, 6.233, -16.908], [-7.468, 10.179, -16.902], [-5.503, 11.753, -16.889], [1.579, 7.021, -16.885], [3.528, 8.601, -16.87], [-0.004, 10.934, -16.864], [-3.558, 13.302, -16.864], [-3.951, 7.821, -16.846], [-0.416, 5.452, -16.835], [-2.396, 3.888, -16.822], [-1.981, 9.384, -16.791], [-7.275, 7.943, -15.992], [-1.378, 12.631, -15.984], [-0.237, 3.218, -15.917], [1.776, 4.814, -15.864], [0.187, 8.693, -15.862], [-5.295, 9.546, -15.858], [2.163, 10.302, -15.848], [-3.758, 5.576, -15.812], [-1.831, 7.103, -15.804], [-4.874, 15.03, -15.787], [-3.35, 11.094, -15.757], [-6.726, 11.247, -14.811], [0.352, 6.481, -14.768], [-2.725, 14.256, -14.771], [2.354, 8.073, -14.749], [-5.207, 7.344, -14.746], [-0.008, 0.965, -14.735], [-4.764, 12.791, -14.7], [0.748, 11.977, -14.664], [-3.189, 8.868, -14.611], [-1.184, 10.386, -14.622], [-1.579, 4.832, -14.604], [-1.003, 8.137, -13.549], [2.435, 5.898, -13.404], [-7.45, 7.708, -13.416], [-4.75, 10.575, -13.338], [-3.196, 6.565, -13.326], [-1.377, 12.618, -13.326], [1.158, 9.781, -13.319], [0.0, 3.115, -13.291], [-2.569, 3.868, -12.433], [-2.236, 10.122, -12.323], [2.23, 6.404, -10.504], [-2.048, 8.643, -10.174], [-6.476, 6.516, -10.011], [2.289, 8.829, -9.977], [-6.429, 8.958, -9.941], [-6.504, 12.646, -9.908], [-2.281, 4.383, -9.947], [-2.29, 12.729, -9.822], [-4.187, 8.688, -8.526], [0.053, 8.709, -8.516], [-0.059, 4.313, -8.482], [-0.045, 12.925, -8.391], [-8.598, 8.707, -8.354], [-4.435, 12.928, -8.278], [-0.011, 2.208, -6.839], [-0.013, 6.513, -6.942], [0.001, 10.785, -6.853], [-4.313, 6.517, -6.921], [-4.31, 10.747, -6.828], [-4.325, 15.154, -6.86], [-6.486, 6.486, -5.35], [-6.486, 10.809, -5.35], [2.162, 6.486, -5.35], [-2.162, 2.162, -5.35], [-2.162, 6.486, -5.35], [-2.162, 10.809, -5.35], [-6.486, 8.647, -3.822], [-6.486, 12.971, -3.822], [2.162, 8.647, -3.822], [-2.162, 4.324, -3.822], [-2.162, 8.647, -3.822], [-2.162, 12.971, -3.822], [-4.324, 4.324, -2.293], [-4.324, 8.647, -2.293], [-4.324, 12.971, -2.293], [4.324, 8.647, -2.293], [0.0, 4.324, -2.293], [0.0, 8.647, -2.293], [-4.324, 6.486, -0.764], [-4.324, 10.809, -0.764], [-4.324, 15.133, -0.764], [0.0, 2.162, -0.764], [0.0, 6.486, -0.764], [0.0, 10.809, -0.764], [-2.162, 2.162, 0.764], [-2.162, 6.486, 0.764], [-2.162, 10.809, 0.764], [-6.486, 6.486, 0.764], [-6.486, 10.809, 0.764], [2.162, 6.486, 0.764], [-2.162, 4.324, 2.293], [-2.162, 8.647, 2.293], [-2.162, 12.971, 2.293], [-6.486, 8.647, 2.293], [-6.486, 12.971, 2.293], [2.162, 8.647, 2.293], [4.324, 8.647, 3.822], [0.0, 4.324, 3.822], [0.0, 8.647, 3.822], [0.0, 12.971, 3.822], [-4.324, 8.647, 3.822], [-4.324, 12.971, 3.822], [0.0, 2.162, 5.35], [0.0, 6.486, 5.35], [0.0, 10.809, 5.35], [-4.324, 6.486, 5.35], [-4.324, 10.809, 5.35], [-4.324, 15.133, 5.35], [-6.49, 6.594, 6.864], [-6.483, 10.787, 6.928], [2.143, 6.526, 6.871], [2.131, 10.833, 6.973], [-2.134, 6.361, 6.884], [-2.156, 10.782, 6.812], [-1.881, 12.977, 8.294], [-2.174, 8.577, 8.311], [2.216, 8.654, 8.423], [1.955, 4.371, 8.391], [-6.681, 8.633, 8.511], [-2.154, 4.366, 8.664], [-4.289, 13.112, 8.984], [-4.45, 7.856, 9.517], [0.022, 8.668, 9.749], [-4.271, 5.317, 10.178], [-0.058, 11.089, 11.495], [-2.082, 4.378, 11.537], [0.061, 6.535, 11.574], [-3.707, 13.586, 11.644], [-6.936, 11.375, 11.662], [-5.71, 6.841, 11.648], [-3.392, 9.203, 11.683], [3.567, 8.873, 11.691], [-1.329, 13.07, 12.794], [-3.684, 5.981, 12.804], [2.186, 10.745, 12.868], [0.306, 9.017, 12.942], [1.816, 5.158, 12.97], [-7.206, 8.364, 12.975], [-1.792, 7.633, 12.979], [-0.197, 3.693, 12.99], [-3.26, 11.449, 13.002], [-4.877, 15.379, 13.019], [-5.326, 9.97, 13.057], [-3.448, 3.821, 13.94], [-1.527, 5.389, 14.003], [-2.631, 14.812, 13.998], [0.08, 1.478, 14.026], [-5.023, 7.736, 14.048], [-1.058, 10.848, 14.052], [2.457, 8.501, 14.122], [-4.66, 13.182, 14.143], [0.468, 6.901, 14.17], [-6.629, 11.664, 14.235], [-3.07, 9.301, 14.259], [-4.854, 5.458, 15.018], [-2.473, 12.54, 15.061], [-1.344, 3.107, 15.075], [1.046, 10.183, 15.075], [-2.912, 7.028, 15.084], [2.597, 6.242, 15.106], [-0.912, 8.625, 15.11], [-4.066, 16.479, 15.11], [-6.447, 9.391, 15.141], [0.607, 4.684, 15.146], [-4.47, 10.988, 15.169], [-0.339, 11.914, 16.158], [-2.721, 4.828, 16.163], [-6.24, 7.174, 16.174], [-3.881, 14.269, 16.178], [3.186, 9.556, 16.201], [-0.78, 6.413, 16.221], [1.212, 7.989, 16.241], [0.796, 2.47, 16.253], [-4.302, 8.76, 16.246], [-2.3, 10.368, 16.247], [-5.87, 12.72, 16.277], [-0.594, 4.172, 17.285], [-2.144, 8.115, 17.275], [-5.686, 10.473, 17.305], [-0.164, 9.696, 17.288], [-3.694, 12.065, 17.286], [1.373, 5.763, 17.301], [-2.531, 2.601, 17.265], [-1.724, 13.601, 17.242], [3.364, 7.318, 17.268], [-4.103, 6.508, 17.257], [-7.64, 8.874, 17.286], [-1.969, 5.882, 18.343], [-3.529, 9.831, 18.351], [1.566, 3.534, 18.367], [-1.55, 11.401, 18.355], [-5.1, 13.766, 18.351], [-0.011, 7.468, 18.359], [-3.914, 4.3, 18.33], [-3.127, 15.308, 18.324], [1.974, 9.032, 18.351], [-5.496, 8.231, 18.342], [-0.39, 1.947, 18.359], [-3.361, 7.614, 19.414], [-4.927, 11.561, 19.424], [0.162, 5.261, 19.436], [-2.97, 13.117, 19.423], [2.133, 6.838, 19.43], [-1.411, 9.194, 19.442], [-5.325, 6.024, 19.412], [4.105, 8.387, 19.419], [0.565, 10.755, 19.442], [-6.898, 9.965, 19.425], [-1.796, 3.676, 19.432], [0.357, 3.029, 20.496], [-1.234, 6.967, 20.513], [-4.741, 9.325, 20.476], [0.734, 8.537, 20.503], [-2.785, 10.908, 20.52], [-6.32, 13.266, 20.486], [2.712, 10.1, 20.487], [-0.826, 12.454, 20.51], [-4.356, 14.829, 20.482], [-3.185, 5.382, 20.489], [-6.713, 7.729, 20.488]]}, "structure_relaxed_in_r2scan": {"lattice_angstrom": [[4.324, 8.647, 0.0], [-8.647, 8.647, 0.0], [-0.063, 2.575, 39.563]], "species": ["Ni", "Ni", "Ni", "Ni", "Ni", "Ni", "Ni", "Ni", "Ni", "Ni", "Ni", "Ni", "Ni", "Ni", "Ni", "Ni", "Ni", "Ni", "Ni", "Ni", "Ni", "Ni", "V", "V", "V", "V", "V", "V", "V", "V", "V", "V", "V", "Ni", "Ni", "Ni", "Ni", "Ni", "Ni", "Ni", "Ni", "Ni", "Ni", "Ni", "Zn", "Te", "Te", "Te", "Te", "Te", "Te", "Te", "Zn", "Zn", "Zn", "Te", "Zn", "Te", "Te", "Te", "Te", "Te", "Zn", "Zn", "Zn", "Zn", "Zn", "Zn", "Te", "Te", "Te", "Te", "Te", "Te", "Zn", "Zn", "Zn", "Zn", "Zn", "Zn", "Te", "Te", "Te", "Te", "Te", "Te", "Zn", "Zn", "Zn", "Zn", "Zn", "Zn", "Te", "Te", "Te", "Te", "Te", "Te", "Zn", "Zn", "Zn", "Zn", "Zn", "Zn", "Te", "Te", "Te", "Te", "Te", "Te", "Zn", "Zn", "Zn", "Zn", "Zn", "Zn", "Te", "Te", "Te", "Te", "Te", "Te", "Zn", "Zn", "Zn", "Zn", "Zn", "Zn", "Te", "Te", "Te", "Te", "Te", "Te", "Zn", "Zn", "Zn", "Zn", "Te", "Zn", "Te", "Te", "Te", "Zn", "Te", "Te", "Ni", "Ni", "Ni", "Ni", "Ni", "Ni", "Ni", "Ni", "Ni", "Ni", "Ni", "V", "V", "V", "V", "V", "V", "V", "V", "V", "V", "V", "Ni", "Ni", "Ni", "Ni", "Ni", "Ni", "Ni", "Ni", "Ni", "Ni", "Ni", "Ni", "Ni", "Ni", "Ni", "Ni", "Ni", "Ni", "Ni", "Ni", "Ni", "Ni", "V", "V", "V", "V", "V", "V", "V", "V", "V", "V", "V", "Ni", "Ni", "Ni", "Ni", "Ni", "Ni", "Ni", "Ni", "Ni", "Ni", "Ni", "Ni", "Ni", "Ni", "Ni", "Ni", "Ni", "Ni", "Ni", "Ni", "Ni", "Ni", "V", "V", "V", "V", "V", "V", "V", "V", "V", "V", "V"], "cartesian_positions_angstrom": [[-6.044, 8.462, -18.028], [-4.48, 4.506, -18.03], [-3.724, 15.501, -18.013], [-0.975, 2.16, -17.994], [-2.151, 11.562, -18.004], [1.004, 3.745, -17.988], [1.411, 9.236, -17.98], [-0.585, 7.658, -17.952], [-2.554, 6.087, -17.964], [-5.672, 13.959, -17.976], [-4.09, 10.038, -17.959], [-5.889, 6.232, -16.934], [-7.471, 10.18, -16.905], [-5.512, 11.766, -16.894], [1.573, 7.027, -16.901], [3.517, 8.595, -16.877], [-0.008, 10.932, -16.882], [-3.566, 13.302, -16.867], [-3.957, 7.827, -16.856], [-0.424, 5.448, -16.833], [-2.397, 3.888, -16.827], [-1.989, 9.384, -16.783], [-7.262, 7.936, -15.997], [-1.379, 12.618, -16.009], [-0.243, 3.199, -15.906], [1.769, 4.817, -15.864], [0.184, 8.696, -15.864], [-5.289, 9.557, -15.861], [2.167, 10.3, -15.832], [-3.769, 5.561, -15.796], [-1.838, 7.106, -15.807], [-4.866, 15.043, -15.78], [-3.351, 11.102, -15.744], [-6.725, 11.227, -14.803], [0.347, 6.487, -14.764], [-2.671, 14.214, -14.797], [2.328, 8.056, -14.761], [-5.211, 7.329, -14.764], [0.008, 0.914, -14.742], [-4.777, 12.818, -14.712], [0.766, 11.96, -14.679], [-3.202, 8.869, -14.619], [-1.161, 10.352, -14.611], [-1.567, 4.834, -14.619], [-1.003, 8.097, -13.524], [2.407, 5.905, -13.406], [-7.442, 7.643, -13.41], [-4.746, 10.624, -13.347], [-3.217, 6.594, -13.328], [-1.332, 12.602, -13.33], [1.131, 9.766, -13.323], [-0.006, 3.029, -13.266], [-2.568, 3.914, -12.455], [-2.23, 10.097, -12.325], [2.234, 6.428, -10.448], [-2.037, 8.626, -10.18], [-6.478, 6.496, -10.04], [2.307, 8.856, -9.964], [-6.418, 8.942, -9.949], [-6.499, 12.662, -9.912], [-2.275, 4.412, -9.964], [-2.293, 12.708, -9.823], [-4.198, 8.685, -8.517], [0.072, 8.708, -8.511], [-0.048, 4.312, -8.476], [-0.047, 12.925, -8.396], [-8.574, 8.701, -8.345], [-4.43, 12.927, -8.268], [-0.01, 2.206, -6.841], [-0.014, 6.51, -6.946], [0.002, 10.787, -6.859], [-4.312, 6.512, -6.923], [-4.309, 10.744, -6.826], [-4.324, 15.15, -6.856], [-6.486, 6.486, -5.35], [-6.486, 10.809, -5.35], [2.162, 6.486, -5.35], [-2.162, 2.162, -5.35], [-2.162, 6.486, -5.35], [-2.162, 10.809, -5.35], [-6.486, 8.647, -3.822], [-6.486, 12.971, -3.822], [2.162, 8.647, -3.822], [-2.162, 4.324, -3.822], [-2.162, 8.647, -3.822], [-2.162, 12.971, -3.822], [-4.324, 4.324, -2.293], [-4.324, 8.647, -2.293], [-4.324, 12.971, -2.293], [4.324, 8.647, -2.293], [0.0, 4.324, -2.293], [0.0, 8.647, -2.293], [-4.324, 6.486, -0.764], [-4.324, 10.809, -0.764], [-4.324, 15.133, -0.764], [0.0, 2.162, -0.764], [0.0, 6.486, -0.764], [0.0, 10.809, -0.764], [-2.162, 2.162, 0.764], [-2.162, 6.486, 0.764], [-2.162, 10.809, 0.764], [-6.486, 6.486, 0.764], [-6.486, 10.809, 0.764], [2.162, 6.486, 0.764], [-2.162, 4.324, 2.293], [-2.162, 8.647, 2.293], [-2.162, 12.971, 2.293], [-6.486, 8.647, 2.293], [-6.486, 12.971, 2.293], [2.162, 8.647, 2.293], [4.324, 8.647, 3.822], [0.0, 4.324, 3.822], [0.0, 8.647, 3.822], [0.0, 12.971, 3.822], [-4.324, 8.647, 3.822], [-4.324, 12.971, 3.822], [0.0, 2.162, 5.35], [0.0, 6.486, 5.35], [0.0, 10.809, 5.35], [-4.324, 6.486, 5.35], [-4.324, 10.809, 5.35], [-4.324, 15.133, 5.35], [-6.489, 6.595, 6.852], [-6.476, 10.791, 6.924], [2.144, 6.505, 6.864], [2.121, 10.821, 6.966], [-2.13, 6.35, 6.878], [-2.156, 10.784, 6.8], [-1.877, 12.974, 8.287], [-2.196, 8.574, 8.299], [2.205, 8.64, 8.42], [1.958, 4.36, 8.408], [-6.706, 8.629, 8.494], [-2.163, 4.356, 8.68], [-4.279, 13.126, 8.971], [-4.474, 7.843, 9.488], [-0.003, 8.583, 9.721], [-4.273, 5.315, 10.181], [-0.04, 11.106, 11.506], [-2.096, 4.348, 11.51], [-0.018, 6.45, 11.591], [-3.662, 13.611, 11.642], [-7.009, 11.309, 11.66], [-5.708, 6.827, 11.627], [-3.447, 9.19, 11.676], [3.537, 8.839, 11.665], [-1.318, 13.064, 12.803], [-3.664, 5.989, 12.78], [2.18, 10.736, 12.868], [0.293, 9.023, 12.913], [1.834, 5.194, 12.982], [-7.204, 8.406, 12.941], [-1.803, 7.702, 12.988], [-0.197, 3.761, 12.978], [-3.26, 11.471, 12.983], [-4.841, 15.395, 13.021], [-5.324, 10.053, 13.072], [-3.442, 3.828, 13.929], [-1.539, 5.401, 13.997], [-2.612, 14.838, 13.998], [0.068, 1.476, 14.003], [-5.015, 7.759, 14.025], [-1.052, 10.831, 14.059], [2.455, 8.501, 14.103], [-4.637, 13.185, 14.141], [0.486, 6.919, 14.177], [-6.634, 11.686, 14.234], [-3.067, 9.336, 14.254], [-4.841, 5.464, 15.001], [-2.446, 12.54, 15.056], [-1.338, 3.109, 15.055], [1.063, 10.18, 15.073], [-2.915, 7.036, 15.075], [2.616, 6.243, 15.108], [-0.896, 8.625, 15.12], [-4.049, 16.486, 15.102], [-6.453, 9.386, 15.123], [0.605, 4.689, 15.158], [-4.469, 10.999, 15.185], [-0.332, 11.919, 16.167], [-2.723, 4.836, 16.161], [-6.232, 7.185, 16.171], [-3.875, 14.271, 16.184], [3.19, 9.565, 16.206], [-0.787, 6.42, 16.226], [1.212, 7.991, 16.247], [0.784, 2.469, 16.245], [-4.308, 8.768, 16.245], [-2.297, 10.377, 16.253], [-5.874, 12.728, 16.283], [-0.596, 4.169, 17.29], [-2.155, 8.114, 17.276], [-5.695, 10.469, 17.308], [-0.157, 9.704, 17.296], [-3.689, 12.082, 17.284], [1.372, 5.768, 17.311], [-2.524, 2.608, 17.261], [-1.71, 13.611, 17.237], [3.373, 7.325, 17.268], [-4.106, 6.511, 17.257], [-7.647, 8.874, 17.284], [-1.964, 5.877, 18.35], [-3.523, 9.841, 18.348], [1.571, 3.53, 18.37], [-1.536, 11.408, 18.357], [-5.091, 13.774, 18.352], [-0.009, 7.468, 18.361], [-3.902, 4.299, 18.338], [-3.112, 15.308, 18.33], [1.985, 9.035, 18.355], [-5.492, 8.228, 18.351], [-0.384, 1.943, 18.37], [-3.359, 7.623, 19.422], [-4.923, 11.574, 19.43], [0.158, 5.263, 19.452], [-2.965, 13.12, 19.427], [2.133, 6.847, 19.441], [-1.414, 9.202, 19.448], [-5.325, 6.022, 19.426], [4.108, 8.384, 19.428], [0.568, 10.757, 19.452], [-6.898, 9.966, 19.438], [-1.793, 3.673, 19.446], [0.365, 3.032, 20.512], [-1.227, 6.976, 20.529], [-4.729, 9.335, 20.485], [0.732, 8.532, 20.523], [-2.779, 10.912, 20.535], [-6.311, 13.272, 20.503], [2.708, 10.092, 20.506], [-0.823, 12.452, 20.528], [-4.36, 14.824, 20.498], [-3.176, 5.384, 20.504], [-6.712, 7.726, 20.502]]}}, {"contact_face": "(011)", "contact_strains_percent": [3.9, -1.2], "area_angstrom2": 74.8, "formula": "Ni55Te37V28Zn32", "electron_barrier_eV": 1.43, "hole_barrier_eV": 0.53, "interface_energy_J_per_m2": 1.25, "rough_electron_barriers_at_the_semiconductors_upper_and_lower_faces_from_the_field_in_its_middle_eV": [1.59, 1.27], "k_mesh": [4, 4, 1], "largest_force_eV_per_angstrom": 0.073, "relaxation_settled": true, "thickest_mixed_layer_angstrom": 0.0, "contact_atoms": 83, "contact_atoms_over_3.6_angstrom_from_the_semiconductors": 52, "structure_from_the_learned_potential": {"lattice_angstrom": [[-8.647, 0.0, 0.0], [-4.324, -8.647, 0.0], [0.068, 1.702, 38.578]], "species": ["Ni", "Ni", "Ni", "Ni", "Ni", "Ni", "Ni", "Ni", "Ni", "Ni", "Ni", "Ni", "Ni", "Ni", "V", "V", "V", "V", "V", "V", "V", "Ni", "Ni", "Ni", "Ni", "Ni", "Ni", "Ni", "Ni", "Te", "Te", "Te", "Te", "Zn", "Zn", "Zn", "Zn", "Te", "Te", "Te", "Te", "Zn", "Zn", "Zn", "Zn", "Te", "Te", "Te", "Te", "Zn", "Zn", "Zn", "Zn", "Te", "Te", "Te", "Te", "Zn", "Zn", "Zn", "Zn", "Te", "Te", "Te", "Te", "Zn", "Zn", "Zn", "Zn", "Te", "Te", "Te", "Te", "Zn", "Zn", "Zn", "Zn", "Te", "Te", "Te", "Te", "Zn", "Zn", "Zn", "Zn", "Te", "Te", "Te", "Te", "Zn", "Zn", "Zn", "Te", "Te", "Te", "Te", "Te", "Zn", "Ni", "Ni", "Ni", "Ni", "Ni", "V", "V", "V", "V", "V", "V", "V", "Ni", "Ni", "Ni", "Ni", "Ni", "Ni", "Ni", "Ni", "Ni", "Ni", "Ni", "Ni", "Ni", "Ni", "V", "V", "V", "V", "V", "V", "V", "Ni", "Ni", "Ni", "Ni", "Ni", "Ni", "Ni", "Ni", "Ni", "Ni", "Ni", "Ni", "Ni", "Ni", "V", "V", "V", "V", "V", "V", "V"], "cartesian_positions_angstrom": [[-5.024, -2.199, -17.406], [-5.021, -4.694, -17.39], [-0.688, -0.973, -17.381], [-9.344, -5.909, -17.376], [-9.343, -3.436, -17.367], [-9.34, -8.394, -17.365], [-5.012, -7.143, -17.34], [-11.282, -7.15, -16.29], [-6.959, -3.447, -16.283], [-2.615, -2.199, -16.272], [-6.943, -8.374, -16.27], [-6.965, -5.909, -16.255], [-6.959, -1.0, -16.255], [-2.624, -4.684, -16.24], [-4.582, -3.442, -15.418], [-8.937, -7.119, -15.315], [-4.595, -8.417, -15.298], [-4.612, -0.979, -15.298], [-8.953, -2.203, -15.281], [-8.967, -4.663, -15.275], [-4.616, -5.916, -15.255], [-10.857, -8.43, -14.205], [-6.517, -4.717, -14.151], [-2.301, -0.952, -14.148], [-10.903, -5.931, -14.137], [-6.535, -2.24, -14.1], [-6.533, -7.136, -14.108], [-2.31, -3.372, -14.087], [-8.555, -5.875, -13.181], [-4.178, -7.323, -12.897], [-8.585, -8.376, -12.895], [-8.566, -3.336, -12.852], [-4.59, -3.528, -12.827], [-2.209, -2.05, -11.744], [-6.619, -6.231, -11.701], [-10.481, -6.197, -11.65], [-6.456, -2.061, -11.376], [-6.429, -8.589, -10.031], [-10.781, -8.514, -9.955], [-2.201, -4.212, -9.924], [-6.526, -4.308, -9.825], [-4.256, -0.011, -8.459], [-12.966, -8.642, -8.436], [-8.718, -4.317, -8.358], [-4.326, -4.328, -8.36], [-4.322, -6.497, -6.879], [-8.651, -6.507, -6.89], [-8.648, -2.139, -6.88], [-4.32, -2.144, -6.884], [-6.486, -2.162, -5.35], [-2.162, -2.162, -5.35], [-6.486, -6.486, -5.35], [-10.809, -6.486, -5.35], [-6.486, 0.0, -3.822], [-2.162, 0.0, -3.822], [-6.486, -4.324, -3.822], [-10.809, -4.324, -3.822], [-4.324, -4.324, -2.293], [-8.647, -4.324, -2.293], [0.0, 0.0, -2.293], [-4.324, 0.0, -2.293], [-4.324, -2.162, -0.764], [-8.647, -2.162, -0.764], [-4.324, -6.486, -0.764], [-8.647, -6.486, -0.764], [-10.809, -6.486, 0.764], [-6.486, -6.486, 0.764], [-6.486, -2.162, 0.764], [-2.162, -2.162, 0.764], [-10.809, -4.324, 2.293], [-6.486, -4.324, 2.293], [-6.486, 0.0, 2.293], [-2.162, 0.0, 2.293], [-8.647, -8.647, 3.822], [-4.324, -8.647, 3.822], [-4.324, -4.324, 3.822], [-8.647, -4.324, 3.822], [-8.647, -6.486, 5.35], [-4.324, -6.486, 5.35], [-4.324, -2.162, 5.35], [-8.647, -2.162, 5.35], [-2.162, -2.196, 6.905], [-6.49, -2.041, 6.865], [-10.81, -6.462, 6.903], [-6.492, -6.607, 6.864], [-11.031, -8.604, 8.439], [-1.943, -0.045, 8.43], [-6.518, -4.32, 8.362], [-10.555, -4.332, 8.484], [-8.647, -8.63, 9.244], [-4.217, -4.38, 9.494], [-7.472, -4.261, 10.806], [-8.63, -1.796, 11.318], [-4.516, -1.96, 11.341], [-8.556, -6.787, 11.348], [-4.598, -6.635, 11.417], [-2.222, -4.252, 12.55], [-6.586, -0.51, 12.676], [-10.895, -6.776, 12.724], [-6.622, -2.966, 12.722], [-2.23, -1.696, 12.734], [-6.609, -5.466, 12.756], [-6.608, -7.881, 12.766], [-4.154, -0.521, 13.836], [-4.3, -7.87, 13.86], [-8.449, -4.193, 13.862], [-4.297, -5.479, 13.884], [-4.284, -2.957, 13.894], [-8.611, -1.72, 13.988], [-8.557, -6.718, 14.004], [-6.211, -4.207, 14.851], [-1.917, -0.483, 14.86], [-10.545, -7.939, 14.858], [-6.228, -1.747, 14.873], [-10.528, -5.466, 14.876], [-1.888, -2.96, 14.891], [-6.239, -6.675, 14.925], [-3.852, -1.736, 15.948], [-3.845, -6.683, 15.948], [-3.84, -4.211, 15.964], [-8.164, -2.988, 15.977], [-8.17, -5.427, 15.983], [-8.168, -0.491, 15.983], [-8.178, -7.934, 15.998], [-5.804, -5.438, 17.024], [-10.146, -4.214, 17.027], [-5.809, -2.978, 17.006], [-5.812, -7.922, 17.036], [-10.146, -6.689, 16.991], [-1.493, -1.74, 17.006], [-5.826, -0.511, 17.022], [-3.433, -5.449, 18.066], [-7.752, -4.21, 18.085], [-3.435, -2.976, 18.066], [-12.085, -7.909, 18.075], [-7.751, -6.68, 18.075], [-7.76, -1.741, 18.07], [-3.432, -0.515, 18.08], [-9.69, -5.45, 19.108], [-5.365, -4.218, 19.11], [-9.692, -2.973, 19.109], [-9.693, -7.91, 19.095], [-5.364, -6.676, 19.124], [-5.372, -1.746, 19.103], [-1.043, -0.508, 19.11], [-7.308, -5.444, 20.184], [-2.978, -4.213, 20.168], [-7.311, -2.977, 20.178], [-7.301, -7.915, 20.169], [-11.631, -6.684, 20.179], [-2.981, -1.746, 20.179], [-7.309, -0.506, 20.165]]}, "structure_relaxed_in_r2scan": {"lattice_angstrom": [[-8.647, 0.0, 0.0], [-4.324, -8.647, 0.0], [0.034, 1.693, 38.62]], "species": ["Ni", "Ni", "Ni", "Ni", "Ni", "Ni", "Ni", "Ni", "Ni", "Ni", "Ni", "Ni", "Ni", "Ni", "V", "V", "V", "V", "V", "V", "V", "Ni", "Ni", "Ni", "Ni", "Ni", "Ni", "Ni", "Ni", "Te", "Te", "Te", "Te", "Zn", "Zn", "Zn", "Zn", "Te", "Te", "Te", "Te", "Zn", "Zn", "Zn", "Zn", "Te", "Te", "Te", "Te", "Zn", "Zn", "Zn", "Zn", "Te", "Te", "Te", "Te", "Zn", "Zn", "Zn", "Zn", "Te", "Te", "Te", "Te", "Zn", "Zn", "Zn", "Zn", "Te", "Te", "Te", "Te", "Zn", "Zn", "Zn", "Zn", "Te", "Te", "Te", "Te", "Zn", "Zn", "Zn", "Zn", "Te", "Te", "Te", "Te", "Zn", "Zn", "Zn", "Te", "Te", "Te", "Te", "Te", "Zn", "Ni", "Ni", "Ni", "Ni", "Ni", "V", "V", "V", "V", "V", "V", "V", "Ni", "Ni", "Ni", "Ni", "Ni", "Ni", "Ni", "Ni", "Ni", "Ni", "Ni", "Ni", "Ni", "Ni", "V", "V", "V", "V", "V", "V", "V", "Ni", "Ni", "Ni", "Ni", "Ni", "Ni", "Ni", "Ni", "Ni", "Ni", "Ni", "Ni", "Ni", "Ni", "V", "V", "V", "V", "V", "V", "V"], "cartesian_positions_angstrom": [[-5.009, -2.2, -17.42], [-5.015, -4.692, -17.395], [-0.675, -0.973, -17.395], [-9.337, -5.904, -17.385], [-9.328, -3.438, -17.382], [-9.328, -8.401, -17.378], [-4.998, -7.134, -17.359], [-11.266, -7.155, -16.296], [-6.948, -3.455, -16.295], [-2.604, -2.198, -16.29], [-6.921, -8.376, -16.287], [-6.968, -5.911, -16.266], [-6.938, -1.01, -16.259], [-2.624, -4.684, -16.239], [-4.591, -3.434, -15.427], [-8.934, -7.13, -15.315], [-4.576, -8.435, -15.322], [-4.582, -0.969, -15.292], [-8.956, -2.204, -15.29], [-8.982, -4.675, -15.267], [-4.628, -5.915, -15.242], [-10.851, -8.43, -14.209], [-6.558, -4.72, -14.155], [-2.302, -0.953, -14.148], [-10.901, -5.938, -14.13], [-6.565, -2.244, -14.08], [-6.543, -7.144, -14.115], [-2.356, -3.365, -14.094], [-8.561, -5.908, -13.152], [-4.173, -7.349, -12.915], [-8.584, -8.39, -12.883], [-8.593, -3.373, -12.86], [-4.624, -3.587, -12.828], [-2.223, -2.037, -11.767], [-6.602, -6.208, -11.707], [-10.48, -6.166, -11.638], [-6.447, -2.016, -11.437], [-6.429, -8.594, -10.021], [-10.776, -8.506, -9.952], [-2.214, -4.187, -9.917], [-6.539, -4.288, -9.832], [-4.257, -0.021, -8.454], [-12.96, -8.648, -8.433], [-8.724, -4.317, -8.356], [-4.344, -4.336, -8.363], [-4.325, -6.503, -6.874], [-8.651, -6.507, -6.887], [-8.649, -2.138, -6.873], [-4.32, -2.152, -6.879], [-6.486, -2.162, -5.35], [-2.162, -2.162, -5.35], [-6.486, -6.486, -5.35], [-10.809, -6.486, -5.35], [-6.486, 0.0, -3.822], [-2.162, 0.0, -3.822], [-6.486, -4.324, -3.822], [-10.809, -4.324, -3.822], [-4.324, -4.324, -2.293], [-8.647, -4.324, -2.293], [0.0, 0.0, -2.293], [-4.324, 0.0, -2.293], [-4.324, -2.162, -0.764], [-8.647, -2.162, -0.764], [-4.324, -6.486, -0.764], [-8.647, -6.486, -0.764], [-10.809, -6.486, 0.764], [-6.486, -6.486, 0.764], [-6.486, -2.162, 0.764], [-2.162, -2.162, 0.764], [-10.809, -4.324, 2.293], [-6.486, -4.324, 2.293], [-6.486, 0.0, 2.293], [-2.162, 0.0, 2.293], [-8.647, -8.647, 3.822], [-4.324, -8.647, 3.822], [-4.324, -4.324, 3.822], [-8.647, -4.324, 3.822], [-8.647, -6.486, 5.35], [-4.324, -6.486, 5.35], [-4.324, -2.162, 5.35], [-8.647, -2.162, 5.35], [-2.168, -2.188, 6.897], [-6.485, -2.013, 6.861], [-10.808, -6.466, 6.896], [-6.492, -6.625, 6.855], [-11.035, -8.591, 8.443], [-1.932, -0.047, 8.424], [-6.527, -4.314, 8.355], [-10.528, -4.33, 8.467], [-8.638, -8.608, 9.22], [-4.206, -4.42, 9.418], [-7.389, -4.259, 10.823], [-8.596, -1.827, 11.345], [-4.467, -1.896, 11.345], [-8.532, -6.74, 11.358], [-4.598, -6.676, 11.418], [-2.252, -4.274, 12.557], [-6.576, -0.524, 12.659], [-10.892, -6.799, 12.748], [-6.512, -2.97, 12.73], [-2.208, -1.697, 12.759], [-6.549, -5.471, 12.76], [-6.602, -7.879, 12.776], [-4.171, -0.537, 13.824], [-4.314, -7.892, 13.848], [-8.444, -4.154, 13.778], [-4.316, -5.505, 13.892], [-4.288, -2.95, 13.904], [-8.599, -1.729, 14.015], [-8.562, -6.698, 14.004], [-6.219, -4.213, 14.862], [-1.932, -0.489, 14.884], [-10.543, -7.962, 14.863], [-6.23, -1.744, 14.898], [-10.525, -5.466, 14.87], [-1.884, -2.98, 14.892], [-6.248, -6.682, 14.949], [-3.861, -1.74, 15.957], [-3.848, -6.688, 15.954], [-3.85, -4.214, 15.968], [-8.171, -2.999, 15.98], [-8.181, -5.426, 15.969], [-8.181, -0.501, 15.998], [-8.189, -7.933, 15.996], [-5.814, -5.442, 17.02], [-10.152, -4.227, 17.029], [-5.815, -2.991, 17.016], [-5.814, -7.923, 17.046], [-10.151, -6.684, 16.996], [-1.498, -1.757, 17.012], [-5.832, -0.511, 17.036], [-3.447, -5.455, 18.083], [-7.771, -4.216, 18.1], [-3.448, -2.977, 18.082], [-12.097, -7.916, 18.094], [-7.761, -6.676, 18.08], [-7.77, -1.747, 18.081], [-3.439, -0.518, 18.094], [-9.708, -5.457, 19.129], [-5.38, -4.226, 19.124], [-9.71, -2.983, 19.125], [-9.704, -7.918, 19.112], [-5.382, -6.686, 19.139], [-5.386, -1.757, 19.123], [-1.055, -0.518, 19.125], [-7.331, -5.455, 20.215], [-3.002, -4.22, 20.202], [-7.331, -2.983, 20.198], [-7.324, -7.924, 20.185], [-11.646, -6.685, 20.206], [-3.0, -1.759, 20.202], [-7.326, -0.508, 20.19]]}}], "notes_on_the_results": {"notes": ["in cells 1 and 2 the two interfaces together are rich in the semiconductor's anions, as the search could choose among a face's endings and add atoms; a real contact with fewer to draw on could have another barrier", "the search could add or remove atoms at the chemical potentials given, as if from a reservoir, and the interface energy includes what that gained; had the two crystals been their only source, with pure elements left over, the same cells would give 1.65 J/m², or less if those elements reacted in turn", "the calculated gap is 0.2 to 0.4 eV narrower than the measured one"]}, "run_times": ["structure search with the learned potential PET-MAD, 6 runs (152 to 234 atoms): 865 to 1,464 s each on 16 vCPUs (AMD EPYC, Intel Xeon).", "r²SCAN relaxation in our DFT code (234 atoms): 292 s on 60 vCPUs (AMD EPYC).", "r²SCAN single point in our DFT code (234 atoms): 1,095 s on 60 vCPUs (AMD EPYC).", "r²SCAN relaxation in our DFT code (152 atoms): 181 s on 16 vCPUs (AMD EPYC).", "r²SCAN single point in our DFT code (152 atoms): 194 s on 60 vCPUs (AMD EPYC)."]}